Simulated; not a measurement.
{"formula": "Fe3Co7", "space_group": "C2/m", "property": "Bader charges", "method": {"name": "r²SCAN, with Bader's analysis of the density", "program": "our DFT code", "known_error": "In our tests on over 100 crystals, our DFT code's and VASP's mean charges of an element differed by 0.01 e in the median, and by about 0.3 e at most, in perchlorates, where our DFT code's match a calculation with all the electrons."}, "notes": ["Sites are numbered by element in the order of the structure's list, and are given only where an element's atoms differ by 0.05 e or more.", "A Bader charge is not an oxidation state: in a salt it's usually smaller, and in an alloy it also counts how the atoms share the space.", "Our own script averages the atoms' charges, and gives any maximum of the density on a bond between two like atoms of a non-metal or metalloid to those atoms.", "Electrons between the atoms, as in an electride, count as an atom's unless the density has a maximum there.", "The remaining notes are on the crystal's structure and ground state.", "r²SCAN puts the magnetic metals Cr, Fe and Co too low in energy beside many of their compounds, so one that has been made can seem unstable, most of all where that element is among its competing phases.", "r²SCAN can give a metal moments that are too large, or that the real one lacks, and can choose the wrong order."], "caution": "The crystal's structure or ground state is in some doubt; see the notes after the results.", "values": {"mean_charges_e": {"Fe": 0.26, "Co": -0.11}, "charges_of_unlike_sites_e": {"Co1": -0.13, "Co2": -0.16, "Co3": -0.15, "Co4": -0.02}, "mean_basin_volumes_Å3": {"Fe": 10.8, "Co": 11.4}}, "structure": {"cell": {"a": 11.973, "b": 3.988, "c": 4.891, "beta": 105.83}, "sites": [["Fe", "2a", 0, 0, 0], ["Fe", "4i", 0.2012, 0, 0.7983], ["Co", "2c", 0, 0, 0.5], ["Co", "4i", 0.2001, 0, 0.299], ["Co", "4i", 0.3999, 0, 0.0991], ["Co", "4i", 0.4014, 0, 0.5978]], "relaxed_in": "r²SCAN", "starting_structure": "a calculated one from the Alexandria database"}, "ground_state": {"method": "r²SCAN", "program": "our DFT code", "energy_above_hull_meV_per_atom": 17, "magnetic_order": "ferromagnetic"}, "notes_on_the_results": {"notes": ["The remaining notes are on the crystal's structure and ground state.", "The crystal's relaxation moved far from the starting structure."]}, "run_times": {"this_property": ["Our DFT code, r²SCAN single point with Bader charges (10 atoms, 972 k-points, spin-polarised): 84 s on 16 vCPUs (AMD EPYC)."]}}